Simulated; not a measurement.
{"title": "Selective deposition: binding and first reactions of Hf(MeCp)₂Me(OMe) [methoxo(methyl)bis(methylcyclopentadienyl)hafnium] on chlorinated monoclinic HfO₂(-111), with 2.3 terminal Cl and 6.9 bridging Cl per nm²", "notation": "A star marks what is bound to the surface. MeCp is methylcyclopentadienyl, Me is methyl and OMe is methoxo.", "series": [{"series": "Selective deposition: Hf(MeCp)₂Me(OMe) [methoxo(methyl)bis(methylcyclopentadienyl)hafnium] on each surface", "what_changes": "the surface"}, {"series": "Selective deposition: each precursor on chlorinated monoclinic HfO₂(-111), with 2.3 terminal Cl and 6.9 bridging Cl per nm²", "what_changes": "the precursor"}], "method": {"slab": "The slab was cut from the bulk crystal, with 3 trilayers, of which the lowest is held. Some of the top layer's O were each exchanged for two Cl, at places that were sought with the learned potential PET-MAD and ranked in r²SCAN+rVV10. Its back has the same ending, which is held too. For this record DFT relaxed all but the 42 held atoms of the slab's 120 (Hf₃₆O₆₀Cl₂₄), in a periodic cell of 11.87 by 12.09 Å at 114° (1.31 nm²) that is 35 Å high.", "dft": "Plane-wave PAW DFT, with a cutoff of 540 eV (around which the plane waves fade out), the Γ point alone, Gaussian smearing of 0.01 eV and a dipole correction. Each gas is one molecule in a box, at the same cutoff. Structures were converged on r²SCAN+rVV10's own forces, to 0.03 eV/Å unless a doubt says otherwise, by our optimiser, in which a learned potential only chooses the next point. Each energy is then a single point with a search for lower electronic states, magnetic ones included. The values in HSE06-D3(BJ), optB88-vdW, rev-vdW-DF2 and ωB97M-V are such single points on r²SCAN+rVV10's structures, and not those methods' own minima or saddles.", "search_for_poses": "Poses of the whole molecule were proposed by the learned potential PET-MAD-S 1.6.0 and another learned potential, from 240 starts and by brief heating. DFT relaxed 7 of the lowest. The bound state is the lowest that stayed whole, of those and of the reactions' own starts, and a lower one may exist.", "search_for_reactions": "The sorts of reaction were chosen by rule, from the molecule's groups and the face's sites. Each was searched with the potential PET-MAD (PET-MAD-S 1.6, learned from r²SCAN without spin), with D3(BJ) added, from many docked starts at a few sites of each kind and from the lowest poses, by climbing from half-made bonds and by driving them. A second search with a learned potential proposed further paths. DFT followed the likeliest paths of the likeliest sorts, going by their tops and by how firmly their products are held. A product is its own path's, and a lower one may lie at another site. A saddle has a negative curvature in DFT, and was followed down on both sides. No barrier was searched for between the gas, the bound state and a path's own start. A lower path, or another reaction altogether, may exist.", "warnings": "The optimiser's points go through the program's interface for dynamics, which can warn of a trajectory's energy whenever the search jumps to an unrelated structure. A real change of electronic state at a given structure shows against its single point, and is then listed as a doubt.", "states": "All of these are r²SCAN+rVV10's, unless a key names another method. An atom's number is its place in the cell, and a bonded neighbour is any atom within about 1.3 times the sum of the covalent radii, which at a saddle can be a mere contact. Energies count from the surface before the step, with any arriving gas far away. An imaginary wavenumber is from DFT's curvature along a direction that the optimiser's model gave, so its size is a lower limit. A slab's gap and edges are those of the whole thin slab at its k-points, surface states and underside included, so they aren't the material's own. Where a molecule has no bound empty level, its LUMO is a state of its box. The dipole is the whole cell's, and is positive where its positive end is on top. Lists of vibrations hold the other atoms still, and so can give a smaller imaginary one. Positions are those of the molecule and the atoms that hold it, with the vacuum along +z."}, "known_errors": ["This method's transition states missed our check against measurements: r²SCAN+rVV10 put 18 of 19, mostly of small molecules on silicon and metals, lower against the gas than experiments do, and was off by 0.38 eV on average (76% of their mean size, or 3.7 decades in a rate at 250 °C), and rev-vdW-DF2 by 0.30 eV (59%). A second check judged r²SCAN+rVV10's mean errors by pass marks that we fixed beforehand. Its measurements are mostly of small molecules, and its desorptions mostly of weakly bound ones, near 200 K. The 55 free-energy barriers to desorption from metals were 22% off, mostly too high, which passes, but is no better than guessing one value for all (rev-vdW-DF2 was 30% off, mostly too low, and misses). Without Au and Ag r²SCAN+rVV10's error is 32%, which would miss. The 31 on bare oxides and graphite were 18% off, which passes (rev-vdW-DF2 was 29% off, and misses). The 20 prefactors of desorption were 1.5 decades off, mostly too high, which only just passes, but is no better than guessing one value for all. The 16 free-energy barriers to a first reaction on metals were 26% off, mostly too low, which misses (rev-vdW-DF2 was 26% off, mostly too low, and misses). The 14 free-energy barriers to a layer's decomposition on metals were 51% off, mostly too high, which misses, and is no better than guessing one value for all (rev-vdW-DF2 was 50% off, and misses). The worst was four times too high, in a perfect layer that left its fragments no free site, and 3 more layers gave no value. The 10 chances that a precursor reacts at a collision were 4.2 decades off, too high in 8, which misses, and is no better than guessing one value for all (rev-vdW-DF2 was 4.0 decades off, too high in 8, and misses). About half of those references are our estimates from the dose that saturates a face, whereas the calculation is for its best site. The 12 chances that H₂ or CH₄ reacts at a collision with a metal were 1.6 decades off, too high in 12, which passes (rev-vdW-DF2 was 1.0 decades off, too high in 10, and passes). The 43 full layers' densities were 27% off, which misses. On metals the outcome was right for 42 of 43 molecules that react on heating, and 18 of 27 that leave whole, which misses. Another 5 of its slowest cases hadn't ended. No rate was checked for a precursor of Mo, Ru or Hf, on a native oxide, or for any precursor on a layer.", "In r²SCAN+rVV10, 39 bound states moved by 0.02 eV on average (1% of the binding), and by 0.2 eV at most. The tops of 34 fastest reactions moved by 0.11 eV (11% of the barrier): four were lower by 0.1 to 0.5 eV, and three were higher, the worst by 0.8 and 1.2 eV. Once a slower reaction's top fell by 0.5 eV, which made it the fastest. Both searches share their potentials and their rules for sites, so they can miss the same path.", "Outside the rates, energies are electronic ones, extrapolated to no smearing, with no zero-point, thermal or entropy terms and no spin–orbit coupling. They hold for this slab and coverage, and the slab's size wasn't varied for this case.", "The face is one ideal slab, without steps, defects or impurities other than any that its description names, and it carries one such molecule in each cell.", "These are calculated steps on ideal slabs, and no forecast of whether or where a film grows, even where the methods agree. A rule that we built on such steps called 22 of 50 published cases of selective deposition rightly (44%), where always saying “no selectivity” gets 25."], "doubts": ["Its Cl are crowded, as close as about 3 Å, so taking one off also releases strain."], "binding": {"value": {"quantity": "adsorption energy, which is negative where it binds. With its sign turned it's the barrier to desorption, if none lies in the way of adsorption", "eV": {"r²SCAN+rVV10": -0.76, "HSE06-D3(BJ)": -0.96, "optB88-vdW": -0.95, "rev-vdW-DF2": -0.67, "ωB97M-V": -0.89}, "agreement": "The slab's 5 methods with dispersion agree on the sign, and span 0.29 eV, or 38% of r²SCAN+rVV10's value."}, "relaxed_poses_above_the_lowest_in_r²SCAN+rVV10_eV": "0.00, 0.05, 0.06, 0.07, 0.08, 2.34 (it reacted), 2.46 (it reacted). These are the relaxations' own energies, before any search for a lower magnetic state.", "held_by": "no bond or hydrogen bond, going by distances", "shortest_distances_Å": {"its H to the face's Cl": 2.79}, "states": {"the surface alone": {"bonded_neighbours_Å": {"Cl112": "Hf108 2.56, Hf90 2.56", "Cl118": "Hf100 2.42"}, "bader_charges_e": {"Cl112": -0.66, "Cl118": -0.67}, "gap_eV": {"r²SCAN+rVV10": 3.65, "HSE06-D3(BJ)": 4.64}, "band_edges_from_the_vacuum_eV": {"r²SCAN+rVV10": {"highest_filled": -7.85, "lowest_empty": -4.2}, "HSE06-D3(BJ)": {"highest_filled": -8.45, "lowest_empty": -3.81}}, "dipole_e_Å": -0.02}, "the free molecule": {"bonded_neighbours_Å": {"Hf121": "O153 1.93, 11 C at 2.26 to 2.56", "H132": "C125 1.08"}, "bader_charges_e": {"Hf121": 2.27, "H132": 0.04}, "homo_lumo_gap_eV": {"r²SCAN+rVV10": 4.4, "HSE06-D3(BJ)": 5.19}}, "the bound molecule": {"bonded_neighbours_Å": {"Cl112": "Hf108 2.56, Hf90 2.57", "Cl118": "Hf100 2.42", "Hf121": "O153 1.93, 11 C at 2.26 to 2.56", "H132": "C125 1.08"}, "bader_charges_e": {"Cl112": -0.67, "Cl118": -0.67, "Hf121": 2.27, "H132": 0.04, "sum over the atoms from the gas": 0.01}, "gap_eV": {"r²SCAN+rVV10": 1.39, "HSE06-D3(BJ)": 2.24}, "dipole_e_Å": 0.25}}, "vibrations": {"method": "r²SCAN+rVV10, harmonic, with imaginary wavenumbers written as negative", "moving_atoms": "C14H20HfO", "zero_point_energy_less_the_reactants_eV": 0.03, "wavenumbers_per_cm": [3239, 3235, 3228, 3224, 3215, 3213, 3199, 3198, 3114, 3111, 3080, 3078, 3077, 3063, 3023, 3017, 3014, 3002, 2983, 2947, 1526, 1525, 1496, 1493, 1490, 1484, 1476, 1472, 1468, 1443, 1438, 1435, 1428, 1427, 1416, 1401, 1395, 1383, 1378, 1269, 1259, 1257, 1253, 1185, 1177, 1165, 1145, 1095, 1087, 1069, 1066, 1054, 1046, 1044, 1041, 989, 989, 954, 950, 906, 900, 873, 871, 870, 849, 816, 809, 801, 795, 675, 644, 643, 638, 635, 629, 622, 585, 473, 457, 350, 344, 336, 335, 289, 286, 278, 272, 251, 228, 212, 210, 175, 173, 164, 154, 147, 126, 114, 107, 83, 66, 56, 45, 38, 35, 25, 16, 12]}, "positions_Å": "Hf90 -3.40 12.71 14.41; Hf100 -0.44 14.40 14.99; Hf108 -6.30 14.48 15.14; Cl112 -4.64 13.19 16.60; Cl118 -1.13 14.74 17.28; Hf121 -2.14 11.39 21.00; C122 -3.64 13.03 22.15; C123 -4.11 13.02 20.81; C124 -5.43 12.53 20.33; C125 -3.07 13.53 20.00; C126 -1.98 13.91 20.84; C127 -2.35 13.62 22.17; H128 -4.21 12.71 23.01; H129 -5.35 12.07 19.35; H130 -6.14 13.36 20.25; H131 -5.86 11.80 21.01; H132 -3.08 13.60 18.93; H133 -1.05 14.33 20.51; H134 -1.74 13.79 23.05; C135 -2.15 9.46 22.62; C136 -1.09 9.18 21.72; C137 -1.01 8.03 20.77; C138 -0.11 10.18 21.90; C139 -0.55 11.07 22.91; C140 -1.82 10.62 23.36; H141 -3.06 8.89 22.71; H142 -0.42 7.21 21.19; H143 -0.54 8.33 19.83; H144 -2.00 7.64 20.53; H145 0.81 10.25 21.35; H146 -0.01 11.93 23.27; H147 -2.42 11.08 24.12; C148 -0.59 11.60 19.37; H149 0.33 12.13 19.67; H150 -0.30 10.61 19.02; H151 -1.02 12.16 18.53; C152 -4.22 9.22 19.72; O153 -3.39 10.30 20.00; H154 -3.79 8.60 18.92; H155 -5.21 9.56 19.41; H156 -4.35 8.58 20.60"}, "reactions": [{"sort": "a swap of its Me for the face's Cl", "equation": "Cl* + Hf(MeCp)₂Me(OMe) → Me* + Hf(MeCp)₂Cl(OMe)", "reacting_bonds": {"where_the_path's_search_began": "in place of a Cl atom bonded to one Hf", "bonds_to_form": ["Hf121–Cl119", "C148–Hf102"], "bonds_to_break": ["Hf121–C148"], "bonds_free_to_break_or_stay": ["Cl119–Hf102"]}, "outcome": "One saddle was found on the path.", "values": [{"quantity": "barrier, from the bound molecule to the highest saddle", "eV": {"r²SCAN+rVV10": 1.71, "HSE06-D3(BJ)": 1.66, "optB88-vdW": 1.72, "rev-vdW-DF2": 1.72, "ωB97M-V": 1.63}, "agreement": "The slab's 5 methods with dispersion span 0.09 eV, or 5% of r²SCAN+rVV10's value."}, {"quantity": "energy of the highest saddle, from the reactants apart", "eV": {"r²SCAN+rVV10": 0.95, "HSE06-D3(BJ)": 0.7, "optB88-vdW": 0.77, "rev-vdW-DF2": 1.05, "ωB97M-V": 0.74}, "agreement": "The slab's 5 methods with dispersion agree on the sign, and span 0.35 eV, or 37% of r²SCAN+rVV10's value."}, {"quantity": "reaction energy with all the products on the surface, from the reactants apart", "eV": {"r²SCAN+rVV10": -0.55, "HSE06-D3(BJ)": -0.73, "optB88-vdW": -0.72, "rev-vdW-DF2": -0.45, "ωB97M-V": -0.69}, "agreement": "The slab's 5 methods with dispersion agree on the sign, and span 0.28 eV, or 51% of r²SCAN+rVV10's value."}, {"quantity": "reaction energy with the by-product in the gas, from the reactants apart", "eV": {"r²SCAN+rVV10": 0.12, "HSE06-D3(BJ)": 0.13, "optB88-vdW": 0.11, "rev-vdW-DF2": 0.12, "ωB97M-V": 0.11}, "agreement": "The slab's 5 methods with dispersion agree on the sign, and span 0.02 eV, or 17% of r²SCAN+rVV10's value."}, {"quantity": "desorption energy of the by-product, which includes the surface's relaxation afterwards, with no barrier searched for", "eV": {"r²SCAN+rVV10": 0.67, "HSE06-D3(BJ)": 0.86, "optB88-vdW": 0.83, "rev-vdW-DF2": 0.58, "ωB97M-V": 0.8}, "agreement": "The slab's 5 methods with dispersion agree on the sign, and span 0.28 eV, or 42% of r²SCAN+rVV10's value."}], "notes": ["Where two minima follow each other on the path, the saddle between them wasn't located. They can differ in conformation or in bonding."], "states": [{"state": "the path's start", "is": "a minimum", "energy_eV": -0.61, "lengths_Å": {"Hf121–Cl119": 4.44, "C148–Hf102": 5.24, "Hf121–C148": 2.26, "Cl119–Hf102": 2.43}, "bonded_neighbours_Å": {"Hf102": "O99 1.98, O105 2.03, O92 2.07, O78 2.16, O85 2.31, Cl119 2.43, Cl110 2.72", "Cl119": "Hf102 2.43", "Hf121": "O153 1.93, 11 C at 2.26 to 2.55", "C148": "H149 1.09, H151 1.10, H150 1.10, Hf121 2.26"}, "bader_charges_e": {"Hf102": 2.66, "Cl119": -0.67, "Hf121": 2.27, "C148": -0.44, "sum over the atoms from the gas": 0.02}, "gap_eV": {"r²SCAN+rVV10": 1.57, "HSE06-D3(BJ)": 2.43}, "dipole_e_Å": 0.32}, {"state": "the saddle", "is": "a saddle", "energy_eV": 0.95, "lengths_Å": {"Hf121–Cl119": 3.09, "C148–Hf102": 2.36, "Hf121–C148": 2.71, "Cl119–Hf102": 2.62}, "angles_deg": {"C148–Hf121–Cl119": 55, "Hf102–Cl119–Hf121": 107, "Hf121–C148–Hf102": 131, "Cl119–Hf102–C148": 66}, "imaginary_wavenumber_per_cm": 58, "bonded_neighbours_Å": {"Hf102": "O99 1.98, O105 2.03, O92 2.08, O78 2.51, O85 2.51, C148 2.36, Cl119 2.62, Cl110 2.78", "Cl119": "Hf102 2.62, Hf121 3.09", "Hf121": "O153 1.93, H149 2.30, 11 C at 2.46 to 2.71, Cl119 3.09", "C148": "H151 1.08, H150 1.09, H149 1.09, Hf102 2.36, Hf121 2.71"}, "bader_charges_e": {"Hf102": 2.61, "Cl119": -0.7, "Hf121": 2.3, "C148": -0.48}, "gap_eV": {"r²SCAN+rVV10": 2.89, "HSE06-D3(BJ)": 3.78}, "dipole_e_Å": 1.2, "other_bonds_since_the_reactants": "Hf121–H149 formed"}, {"state": "intermediate 1", "is": "a minimum", "energy_eV": -0.54, "lengths_Å": {"Hf121–Cl119": 2.43, "C148–Hf102": 2.26, "Hf121–C148": 5.08, "Cl119–Hf102": 6.94}}, {"state": "the path's end", "is": "a minimum", "energy_eV": -0.55, "lengths_Å": {"Hf121–Cl119": 2.43, "C148–Hf102": 2.26, "Hf121–C148": 5.09, "Cl119–Hf102": 6.93}, "bonded_neighbours_Å": {"Hf102": "O99 1.97, O105 2.04, O92 2.08, O78 2.26, O85 2.32, C148 2.26, Cl110 2.71", "Cl119": "Hf121 2.43", "Hf121": "O153 1.94, Cl119 2.43, 10 C at 2.47 to 2.58", "C148": "H149 1.09, H151 1.10, H150 1.10, Hf102 2.26"}, "bader_charges_e": {"Hf102": 2.62, "Cl119": -0.69, "Hf121": 2.32, "C148": -0.5}, "gap_eV": {"r²SCAN+rVV10": 1.9, "HSE06-D3(BJ)": 2.73}, "dipole_e_Å": 0.52}, {"state": "the surface after the step", "is": "a minimum", "lengths_Å": {"C148–Hf102": 2.25}, "bonded_neighbours_Å": {"Hf102": "O99 1.97, O105 2.04, O92 2.08, O78 2.27, O85 2.33, C148 2.25, Cl110 2.71", "C148": "H149 1.09, H151 1.10, H150 1.10, Hf102 2.25"}, "bader_charges_e": {"Hf102": 2.61, "C148": -0.51}, "gap_eV": {"r²SCAN+rVV10": 2.78, "HSE06-D3(BJ)": 3.73}, "band_edges_from_the_vacuum_eV": {"r²SCAN+rVV10": {"highest_filled": -6.83, "lowest_empty": -4.05}, "HSE06-D3(BJ)": {"highest_filled": -7.4, "lowest_empty": -3.67}}, "dipole_e_Å": 0.09}, {"state": "the leaving gas", "is": "a molecule of HfC₁₃H₁₇OCl", "lengths_Å": {"Hf121–Cl119": 2.42}, "bonded_neighbours_Å": {"Cl119": "Hf121 2.42", "Hf121": "O153 1.93, Cl119 2.42, 10 C at 2.48 to 2.57"}, "bader_charges_e": {"Cl119": -0.7, "Hf121": 2.32}, "homo_lumo_gap_eV": {"r²SCAN+rVV10": 4.12, "HSE06-D3(BJ)": 4.92}}], "vibrations_at_its_top": {"method": "r²SCAN+rVV10, harmonic, with imaginary wavenumbers written as negative", "moving_atoms": "C14H20ClHfO", "zero_point_energy_less_the_reactants_eV": 0.11, "wavenumbers_per_cm": [3251, 3236, 3225, 3224, 3215, 3210, 3207, 3204, 3189, 3161, 3128, 3121, 3093, 3084, 3043, 3027, 3025, 3024, 3023, 2961, 1527, 1524, 1495, 1488, 1486, 1481, 1477, 1471, 1462, 1456, 1445, 1439, 1435, 1426, 1421, 1401, 1399, 1382, 1378, 1262, 1260, 1257, 1249, 1174, 1167, 1137, 1109, 1092, 1072, 1065, 1052, 1047, 1045, 1042, 995, 992, 960, 952, 935, 932, 919, 876, 869, 868, 847, 836, 831, 826, 809, 805, 767, 647, 645, 633, 630, 620, 617, 592, 480, 463, 364, 357, 349, 337, 336, 303, 298, 288, 271, 250, 235, 223, 207, 187, 172, 170, 145, 141, 139, 132, 119, 112, 93, 87, 72, 62, 49, 40, 24, 13, -40]}, "positions_Å": {"the saddle": "Hf102 -1.07 7.07 15.35; Cl119 -2.95 7.31 17.16; Hf121 -1.56 7.34 19.92; C122 -0.68 8.60 21.86; C123 -1.89 9.27 21.54; C124 -3.09 9.36 22.42; C125 -1.72 9.86 20.27; C126 -0.40 9.61 19.83; C127 0.25 8.82 20.80; H128 -0.49 8.07 22.77; H129 -3.95 9.76 21.88; H130 -2.89 10.03 23.26; H131 -3.37 8.39 22.83; H132 -2.47 10.43 19.74; H133 0.04 9.97 18.91; H134 1.26 8.46 20.75; C135 -1.59 5.54 21.60; C136 -2.26 4.94 20.49; C137 -3.69 4.54 20.42; C138 -1.31 4.83 19.46; C139 -0.04 5.27 19.94; C140 -0.21 5.69 21.26; H141 -2.05 5.76 22.55; H142 -4.11 4.77 19.44; H143 -4.28 5.05 21.18; H144 -3.78 3.46 20.58; H145 -1.52 4.43 18.48; H146 0.89 5.28 19.38; H147 0.56 6.08 21.91; C148 -0.26 7.41 17.54; H149 -0.75 6.51 17.93; H150 -0.76 8.35 17.77; H151 0.79 7.42 17.79; C152 -4.67 8.07 19.82; O153 -3.48 7.40 20.08; H154 -4.51 9.12 19.54; H155 -5.32 8.05 20.70; H156 -5.20 7.58 19.00", "the surface after the step": "O78 -1.13 6.49 12.86; O85 -3.23 7.36 14.16; O92 0.87 7.42 14.53; O99 -1.51 8.98 14.87; Hf102 -1.11 7.06 15.06; O105 -2.15 5.31 15.14; Cl110 0.39 5.15 16.28; C148 -1.75 7.27 17.20; H149 -1.80 6.32 17.73; H150 -2.76 7.71 17.29; H151 -1.10 7.94 17.77"}}, {"sort": "a swap of its OMe for the face's Cl", "equation": "Cl* + Hf(MeCp)₂Me(OMe) → OMe* + Hf(MeCp)₂MeCl", "reacting_bonds": {"where_the_path's_search_began": "in place of a Cl atom bonded to one Hf", "bonds_to_form": ["Hf121–Cl119", "O153–Hf102"], "bonds_to_break": ["Hf121–O153"], "bonds_free_to_break_or_stay": ["Cl119–Hf102"]}, "outcome": "Two saddles were found on the path.", "values": [{"quantity": "barrier, from the bound molecule to the highest saddle", "eV": {"r²SCAN+rVV10": 1.93, "HSE06-D3(BJ)": 2.01, "optB88-vdW": 1.76, "rev-vdW-DF2": 1.83, "ωB97M-V": 1.84}, "agreement": "The slab's 5 methods with dispersion span 0.25 eV, or 13% of r²SCAN+rVV10's value."}, {"quantity": "energy of the highest saddle, from the reactants apart", "eV": {"r²SCAN+rVV10": 1.18, "HSE06-D3(BJ)": 1.06, "optB88-vdW": 0.81, "rev-vdW-DF2": 1.16, "ωB97M-V": 0.95}, "agreement": "The slab's 5 methods with dispersion agree on the sign, and span 0.37 eV, or 31% of r²SCAN+rVV10's value."}, {"quantity": "reaction energy with all the products on the surface, from the reactants apart", "eV": {"r²SCAN+rVV10": -0.98, "HSE06-D3(BJ)": -1.14, "optB88-vdW": -1.15, "rev-vdW-DF2": -0.9, "ωB97M-V": -1.08}, "agreement": "The slab's 5 methods with dispersion agree on the sign, and span 0.25 eV, or 26% of r²SCAN+rVV10's value."}, {"quantity": "reaction energy with the by-product in the gas, from the reactants apart", "eV": {"r²SCAN+rVV10": -0.36, "HSE06-D3(BJ)": -0.34, "optB88-vdW": -0.39, "rev-vdW-DF2": -0.36, "ωB97M-V": -0.35}, "agreement": "The slab's 5 methods with dispersion agree on the sign, and span 0.05 eV, or 14% of r²SCAN+rVV10's value."}, {"quantity": "desorption energy of the by-product, which includes the surface's relaxation afterwards, with no barrier searched for", "eV": {"r²SCAN+rVV10": 0.62, "HSE06-D3(BJ)": 0.8, "optB88-vdW": 0.76, "rev-vdW-DF2": 0.54, "ωB97M-V": 0.74}, "agreement": "The slab's 5 methods with dispersion agree on the sign, and span 0.26 eV, or 42% of r²SCAN+rVV10's value."}], "states": [{"state": "saddle 1", "is": "a saddle", "energy_eV": 1.18, "lengths_Å": {"Hf121–Cl119": 3.37, "O153–Hf102": 2.84, "Hf121–O153": 2.12, "Cl119–Hf102": 2.4}, "angles_deg": {"O153–Hf121–Cl119": 55, "Hf102–Cl119–Hf121": 102, "Hf121–O153–Hf102": 131, "Cl119–Hf102–O153": 63}, "imaginary_wavenumber_per_cm": 58, "bonded_neighbours_Å": {"Hf102": "O99 2.00, O105 2.01, O92 2.11, Cl119 2.40, Cl110 2.64, Cl113 3.03", "Cl119": "Hf102 2.40", "Hf121": "O153 2.12, 11 C at 2.26 to 2.59", "O153": "C152 1.42, Hf121 2.12"}, "bader_charges_e": {"Hf102": 2.66, "Cl119": -0.66, "Hf121": 2.25, "O153": -1.23}, "gap_eV": {"r²SCAN+rVV10": 2.55, "HSE06-D3(BJ)": 3.41}, "dipole_e_Å": 0.96, "other_bonds_since_the_reactants": "O78–Hf102 and O85–Hf102 parted"}, {"state": "the path's end", "is": "a minimum", "energy_eV": -0.98, "lengths_Å": {"Hf121–Cl119": 2.4, "O153–Hf102": 1.92, "Hf121–O153": 7.24, "Cl119–Hf102": 6.83}, "bonded_neighbours_Å": {"Hf102": "O153 1.92, O99 1.99, O105 2.05, O92 2.09, O78 2.23, O85 2.32, Cl110 2.75", "Cl119": "Hf121 2.40", "Hf121": "11 C at 2.25 to 2.58, Cl119 2.40", "O153": "C152 1.40, Hf102 1.92"}, "bader_charges_e": {"Hf102": 2.68, "Cl119": -0.68, "Hf121": 2.19, "O153": -1.22}, "gap_eV": {"r²SCAN+rVV10": 2.46, "HSE06-D3(BJ)": 3.28}, "dipole_e_Å": 0.84}, {"state": "the surface after the step", "is": "a minimum", "lengths_Å": {"O153–Hf102": 1.92}, "bonded_neighbours_Å": {"Hf102": "O153 1.92, O99 1.99, O105 2.05, O92 2.09, O78 2.23, O85 2.32, Cl110 2.75", "O153": "C152 1.40, Hf102 1.92"}, "bader_charges_e": {"Hf102": 2.68, "O153": -1.22}, "gap_eV": {"r²SCAN+rVV10": 3.59, "HSE06-D3(BJ)": 4.65}, "band_edges_from_the_vacuum_eV": {"r²SCAN+rVV10": {"highest_filled": -7.41, "lowest_empty": -3.82}, "HSE06-D3(BJ)": {"highest_filled": -8.09, "lowest_empty": -3.44}}, "dipole_e_Å": 0.26}]}], "rates": {"about": "Rates are by transition-state theory, from each named method's energies on r²SCAN+rVV10's structures, with a value for each temperature. The spread is the range of the methods' logarithms. rev-vdW-DF2 and optB88-vdW are close kin, so their agreement shows little. Gases are ideal, with their translation, rigid rotation, symmetry number and spin. Calculated vibrations are r²SCAN+rVV10's harmonic ones, of the whole molecule and of the surface's light atoms that it engages. A small imaginary one counts as real, and any under 50 cm⁻¹ is raised to that. Estimated vibrations come from a rule of ours, which turns a gas's rigid motions into soft vibrations and is fitted to calculated ones, so their prefactors are only typical ones. On 919 calculated states, most of them outside that fit, it misses the free energy's thermal part by 12% on average (about 13-fold in a rate at 280 °C), and by far more with bulky ligands, so it's shifted to match a like calculated state where there is one. Every site is taken to cover 0.2 nm², to match the calculated one, to ignore its neighbours and to trap each molecule that strikes it while it's empty. Desorption follows from that by detailed balance. “At once” marks a constant over kT/h, about 10¹³ s⁻¹, where this theory fails and no spread is given. A reaction's rate is how fast an unreacted site is converted for good, if that were its only reaction. A product can fall back until its by-product leaves, or until a further step uses it up, which is assumed to take a second. Only the time that a site spends unreacted is counted, so a rate can exceed that step's. The rate includes the wait for a molecule, so it can't exceed the collisions, and methods that all reach that limit may still differ on the barrier. Tunnelling, other conformers and a weakly bound molecule's free gliding are left out, so the spread isn't the whole error. These are single steps on an ideal face, and not rates of growth.", "celsius": [150, 250, 350, 450], "gas_pressure_Pa": 10, "log10_collisions_with_a_site_per_second": [4.1, 4.1, 4.0, 4.0], "the_whole_molecule": {"vibrations": "calculated", "entropy_of_adsorption_J_per_mol_K_at_250_C_and_1_bar": -208, "desorption": {"log10_prefactor_per_second_at_250_C": 18.7, "arrhenius_activation_energy_eV_at_250_C": {"r²SCAN+rVV10": 0.65, "optB88-vdW": 0.84, "HSE06-D3(BJ)": 0.84, "ωB97M-V": 0.78}, "log10_rate_constant_per_second": {"r²SCAN+rVV10": [11.0, 12.5, "at once", "at once"], "rev-vdW-DF2": [12.0, "at once", "at once", "at once"], "optB88-vdW": [8.7, 10.6, 11.9, 12.8], "HSE06-D3(BJ)": [8.6, 10.6, 11.8, 12.8], "ωB97M-V": [9.4, 11.2, 12.4, "at once"], "spread": [3.4, null, null, null]}}, "log10_share_of_sites_taken_if_it_did_not_react": {"r²SCAN+rVV10": [-6.9, -8.4, -9.4, -10.1], "rev-vdW-DF2": [-7.9, -9.2, -10.1, -10.7], "optB88-vdW": [-4.6, -6.6, -7.9, -8.8], "HSE06-D3(BJ)": [-4.5, -6.5, -7.8, -8.8], "ωB97M-V": [-5.3, -7.1, -8.4, -9.2], "spread": [3.4, 2.7, 2.3, 1.9]}}, "reactions": [{"equation": "Cl* + Hf(MeCp)₂Me(OMe) → Me* + Hf(MeCp)₂Cl(OMe)", "vibrations": "calculated", "over_its_transition_state_from_the_bound_molecule": {"log10_prefactor_per_second_at_250_C": 10.7, "arrhenius_activation_energy_eV_at_250_C": {"r²SCAN+rVV10": 1.75, "rev-vdW-DF2": 1.76, "optB88-vdW": 1.76, "HSE06-D3(BJ)": 1.7, "ωB97M-V": 1.67}, "log10_rate_constant_per_second": {"r²SCAN+rVV10": [-10.1, -6.1, -3.4, -1.5], "rev-vdW-DF2": [-10.2, -6.2, -3.5, -1.6], "optB88-vdW": [-10.3, -6.2, -3.5, -1.6], "HSE06-D3(BJ)": [-9.5, -5.7, -3.0, -1.1], "ωB97M-V": [-9.2, -5.4, -2.8, -0.9], "spread": [1.1, 0.8, 0.7, 0.7]}}, "log10_reverse_rate_constant_per_second": {"r²SCAN+rVV10": [-8.2, -4.7, -2.4, -0.7], "rev-vdW-DF2": [-8.3, -4.8, -2.4, -0.7], "optB88-vdW": [-8.1, -4.7, -2.3, -0.6], "HSE06-D3(BJ)": [-7.5, -4.2, -1.9, -0.2], "ωB97M-V": [-7.5, -4.1, -1.8, -0.2], "spread": [0.8, 0.7, 0.6, 0.5]}, "desorption_of_its_by_product": {"log10_prefactor_per_second_at_250_C": 18.0, "arrhenius_activation_energy_eV_at_250_C": {"r²SCAN+rVV10": 0.56, "optB88-vdW": 0.72, "HSE06-D3(BJ)": 0.76, "ωB97M-V": 0.69}, "log10_rate_constant_per_second": {"r²SCAN+rVV10": [11.3, 12.6, "at once", "at once"], "rev-vdW-DF2": [12.4, "at once", "at once", "at once"], "optB88-vdW": [9.4, 11.0, 12.1, 12.9], "HSE06-D3(BJ)": [8.9, 10.7, 11.8, 12.6], "ωB97M-V": [9.7, 11.3, 12.3, 13.1], "spread": [3.5, null, null, null]}}, "log10_chance_that_a_colliding_molecule_reacts_before_it_leaves": {"r²SCAN+rVV10": [-21.1, -18.6, -16.9, -15.6], "rev-vdW-DF2": [-22.3, -19.5, -17.7, -16.3], "optB88-vdW": [-18.9, -16.9, -15.4, -14.4], "HSE06-D3(BJ)": [-18.1, -16.2, -14.9, -13.9], "ωB97M-V": [-18.6, -16.6, -15.2, -14.2], "spread": [4.2, 3.3, 2.8, 2.4]}, "log10_rate_per_site_per_second_if_it_were_the_only_reaction": {"r²SCAN+rVV10": [-17.0, -14.5, -12.8, -11.6], "rev-vdW-DF2": [-18.1, -15.5, -13.6, -12.3], "optB88-vdW": [-14.8, -12.8, -11.4, -10.4], "HSE06-D3(BJ)": [-14.0, -12.1, -10.8, -9.9], "ωB97M-V": [-14.5, -12.5, -11.1, -10.2], "spread": [4.1, 3.4, 2.8, 2.4]}}, {"equation": "Cl* + Hf(MeCp)₂Me(OMe) → OMe* + Hf(MeCp)₂MeCl", "vibrations": "calculated and estimated", "over_its_transition_state_from_the_bound_molecule": {"log10_prefactor_per_second_at_250_C": 10.7, "log10_rate_constant_per_second": {"r²SCAN+rVV10": [-12.7, -8.2, -5.2, -3.0], "rev-vdW-DF2": [-11.5, -7.2, -4.4, -2.3], "optB88-vdW": [-10.6, -6.5, -3.8, -1.8], "HSE06-D3(BJ)": [-13.6, -9.0, -5.8, -3.6], "ωB97M-V": [-11.6, -7.3, -4.4, -2.4], "spread": [3.0, 2.5, 2.0, 1.8]}}, "log10_rate_per_site_per_second_if_it_were_the_only_reaction": {"r²SCAN+rVV10": [-19.6, -16.6, -14.6, -13.2], "rev-vdW-DF2": [-19.3, -16.5, -14.5, -13.0], "optB88-vdW": [-15.2, -13.1, -11.6, -10.6], "HSE06-D3(BJ)": [-18.1, -15.5, -13.6, -12.3], "ωB97M-V": [-16.9, -14.5, -12.8, -11.6], "spread": [4.4, 3.5, 3.0, 2.6]}}]}, "run_times": ["placing of the adsorbate's starts, by geometry alone: 11 s on 4 vCPUs (AMD EPYC).", "relaxations with a learned potential, and not DFT, 2 runs (156 atoms): 2 to 59 s each on one shared H100.", "anneals by molecular dynamics, and relaxations with a learned potential, and not DFT, 3 runs (123 to 156 atoms): 41 to 58 s each on one shared H100.", "search for poses with the learned potential PET-MAD-S 1.6.0 and D3 (156 atoms): 3,905 s on 16 vCPUs (AMD EPYC).", "r²SCAN+rVV10 relaxation, with the learned potential PET-MAD choosing the steps, 14 runs (120 to 156 atoms): 61 to 2,234 s each on 16 vCPUs (AMD EPYC, Intel Xeon).", "r²SCAN+rVV10 single point, with a search for lower electronic states, 17 runs (120 to 156 atoms): 146 to 859 s each on 16 vCPUs (AMD EPYC, Intel Xeon).", "r²SCAN+rVV10 relaxation of a molecule in the DFT code, with the learned potential PET-MAD choosing the steps, 3 runs (32 to 36 atoms): 74 to 166 s each on 16 vCPUs (AMD EPYC, Intel Xeon).", "r²SCAN+rVV10 single point of a molecule in the DFT code, with a search for lower electronic states, 3 runs (32 to 36 atoms): 57 to 126 s each on 16 vCPUs (AMD EPYC, Intel Xeon).", "search for the step's paths with the learned potential PET-MAD and D3(BJ), 2 runs (156 atoms): 4,144 to 4,578 s each on 16 vCPUs (AMD EPYC, Intel Xeon).", "first guesses at the step's saddles with the learned potential PET-MAD and D3(BJ), 2 runs (156 atoms): 507 to 1,366 s each on 16 vCPUs (AMD EPYC, Intel Xeon).", "searches for saddles and their ends with a learned potential, and not DFT, 6 runs (156 atoms): 17 to 332 s each on one shared H100.", "turning groups about their bonds, with no energies, 2 runs: 3 s each on 4 vCPUs (AMD EPYC, Intel Xeon).", "checks of the proposed structures with the learned potential PET-MAD and D3(BJ), 2 runs (156 atoms): 508 to 605 s each on 8 vCPUs (AMD EPYC, Intel Xeon).", "r²SCAN+rVV10 search for saddles and their ends in the DFT code, with the learned potential PET-MAD choosing the steps, 2 runs (156 atoms): 6,340 to 6,609 s each on 32 vCPUs (AMD EPYC).", "rev-vdW-DF2 single point of a molecule in the DFT code, with a search for lower electronic states, 3 runs (32 to 36 atoms): 27 to 118 s each on 16 vCPUs (AMD EPYC, Intel Xeon).", "optB88-vdW single point of a molecule in the DFT code, with a search for lower electronic states, 3 runs (32 to 36 atoms): 29 to 96 s each on 16 vCPUs (AMD EPYC, Intel Xeon).", "HSE06-D3(BJ) single point of a molecule in the DFT code, with a search for lower electronic states (36 atoms): 16 s on one H200.", "ωB97M-V single point of a molecule in the DFT code, with a search for lower electronic states (36 atoms): 22 s on one H200.", "HSE06-D3(BJ) single point of a molecule in the DFT code, with a search for lower electronic states, 2 runs (32 to 33 atoms): 76 to 126 s each on 16 vCPUs (AMD EPYC, Intel Xeon).", "ωB97M-V single point of a molecule in the DFT code, with a search for lower electronic states, 2 runs (32 to 33 atoms): 222 to 261 s each on 16 vCPUs (AMD EPYC).", "rev-vdW-DF2 single point, with a search for lower electronic states, 2 runs (120 to 156 atoms): 117 to 307 s each on 16 vCPUs (AMD EPYC, Intel Xeon).", "optB88-vdW single point, with a search for lower electronic states, 2 runs (120 to 156 atoms): 108 to 119 s each on 16 vCPUs (AMD EPYC).", "HSE06-D3(BJ) single point, with a search for lower electronic states, 2 runs (120 to 156 atoms): 578 to 2,058 s each on 16 vCPUs (AMD EPYC, Intel Xeon).", "a run of the DFT code that needed more memory, 3 runs (120 to 124 atoms): 1,887 to 3,247 s each on 16 vCPUs (AMD EPYC, Intel Xeon).", "ωB97M-V single point, with a search for lower electronic states (120 atoms): 3,181 s on 32 vCPUs (Intel Xeon).", "rev-vdW-DF2 single points on 4 structures in the DFT code, with a search for lower electronic states (156 atoms): 905 s on 16 vCPUs (AMD EPYC).", "optB88-vdW single points on 4 structures in the DFT code, with a search for lower electronic states (156 atoms): 541 s on 16 vCPUs (AMD EPYC).", "HSE06-D3(BJ) single points on 4 structures in the DFT code, with a search for lower electronic states (156 atoms): 4,043 s on 16 vCPUs (AMD EPYC).", "ωB97M-V single points on 4 structures in the DFT code, with a search for lower electronic states (156 atoms): 7,683 s on 32 vCPUs (AMD EPYC).", "rev-vdW-DF2 single points on 5 structures in the DFT code, with a search for lower electronic states (156 atoms): 444 s on 16 vCPUs (AMD EPYC).", "optB88-vdW single points on 5 structures in the DFT code, with a search for lower electronic states (156 atoms): 497 s on 16 vCPUs (AMD EPYC).", "HSE06-D3(BJ) single points on 5 structures in the DFT code, with a search for lower electronic states (156 atoms): 6,682 s on 16 vCPUs (Intel Xeon).", "ωB97M-V single points on 5 structures in the DFT code, with a search for lower electronic states (156 atoms): 25,079 s on 32 vCPUs (Intel Xeon).", "r²SCAN+rVV10 force constants by finite differences in the DFT code, 17 runs (33 to 156 atoms): 158 to 5,453 s each on 16 vCPUs (AMD EPYC, Intel Xeon).", "ωB97M-V single point, with a search for lower electronic states (156 atoms): 4,654 s on 16 vCPUs (Intel Xeon)."]}